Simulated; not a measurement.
{"title": "A matched pair for the selective deposition of Ru: Ru(EtCp)₂, with EtSH as the inhibitor, on Ru(0001) and on SiOCH", "precursor": "Ru(EtCp)₂ [bis(ethylcyclopentadienyl)ruthenium]", "inhibitor": "EtSH [ethanethiol]", "co-reactant": "H₂ [hydrogen]", "series": ["Selective deposition: Ru(EtCp)₂ [bis(ethylcyclopentadienyl)ruthenium], after each inhibitor, on two surfaces. The first is bare Ru(0001), and the second is methylated amorphous SiO₂ (a model of SiOCH), with 2.8 Si–CH₃ and 1.4 OH per nm²"], "method": "Plane-wave PAW DFT, on periodic slabs. Learned potentials quenched any glass and proposed the poses and paths, and r²SCAN+rVV10 refined the lowest, so it gives the structures, bond lengths and charges. The other functionals' energies are single points on those structures, with hybrids only where the slab has a gap. A lower pose or path may exist, and only a few sorts of first reaction were searched. On a layer those were up to three sorts at what is left of the surface, and one attack on the inhibitor.", "known_errors": "Such calculations failed our test of whether they predict a measured selectivity. A kinetic rule, which we fixed beforehand, turned their energies into a call of growth on one surface, on the other, or with no selectivity. It was right for 22 of 50 published cases (44%), where always saying “no selectivity” is right for 25. Of the 25 selective cases it got 6 and had 3 backwards, and it called 9 of the other 25 selective. Where all the functionals agreed it was right for 19 of 38. On 24 further cases it got 11, as does that same guess. This tests the slabs, the energies and that rule together, and says nothing of any one energy's accuracy. The simpler comparisons of rates that are given here weren't tested themselves, and neither they nor the methods' agreement should be read as a forecast of whether or where a film grows. Each surface is one small, ideal patch, which is taken to stay as it is. A rate is that of the most reactive site that was found, however scarce, so a face with few such sites can seem as reactive as one with many. Steps, grain boundaries, dirt, later reactions, the precursor's decomposition in the gas and the growth of nuclei are left out, so a ratio of first steps' rates isn't a film's selectivity. This method's transition states missed our check against measurements: r²SCAN+rVV10 put 18 of 19, mostly of small molecules on silicon and metals, lower against the gas than experiments do, and was off by 0.38 eV on average (76% of their mean size, or 3.7 decades in a rate at 250 °C), and rev-vdW-DF2 by 0.30 eV (59%). A second check judged r²SCAN+rVV10's mean errors by pass marks that we fixed beforehand. Its measurements are mostly of small molecules, and its desorptions mostly of weakly bound ones, near 200 K. The 55 free-energy barriers to desorption from metals were 22% off, mostly too high, which passes, but is no better than guessing one value for all (rev-vdW-DF2 was 30% off, mostly too low, and misses). Without Au and Ag r²SCAN+rVV10's error is 32%, which would miss. The 31 on bare oxides and graphite were 18% off, which passes (rev-vdW-DF2 was 29% off, and misses). The 20 prefactors of desorption were 1.5 decades off, mostly too high, which only just passes, but is no better than guessing one value for all. The 16 free-energy barriers to a first reaction on metals were 26% off, mostly too low, which misses (rev-vdW-DF2 was 26% off, mostly too low, and misses). The 14 free-energy barriers to a layer's decomposition on metals were 51% off, mostly too high, which misses, and is no better than guessing one value for all (rev-vdW-DF2 was 50% off, and misses). The worst was four times too high, in a perfect layer that left its fragments no free site, and 3 more layers gave no value. The 10 chances that a precursor reacts at a collision were 4.2 decades off, too high in 8, which misses, and is no better than guessing one value for all (rev-vdW-DF2 was 4.0 decades off, too high in 8, and misses). About half of those references are our estimates from the dose that saturates a face, whereas the calculation is for its best site. The 12 chances that H₂ or CH₄ reacts at a collision with a metal were 1.6 decades off, too high in 12, which passes (rev-vdW-DF2 was 1.0 decades off, too high in 10, and passes). The 43 full layers' densities were 27% off, which misses. On metals the outcome was right for 42 of 43 molecules that react on heating, and 18 of 27 that leave whole, which misses. Another 5 of its slowest cases hadn't ended. No rate was checked for a precursor of Mo, Ru or Hf, on a native oxide, or for any precursor on a layer. The SiOCH slab may not be in its lowest form. ", "definitions": "Energies are electronic ones, in eV, with no zero-point term. A binding energy, a top and a reaction energy count from the surface and the molecule apart, and are negative where they lie lower. A reaction's top is its highest saddle, or what stands in for one, and its products may lie higher still. Its barrier is that top above the whole molecule's bound state, as it's given. No barrier was searched between that state and the gas or a path's start, so the desorption barrier is taken as the binding's size. A reaction's values are those of the site where its path was followed, and its product may lie lower at another. A table of the fastest reaction's rates takes each method's own fastest at each temperature. But on a layer each reaction's way in from the gas was followed too, and gives the top where it's the harder step. A layer's loss counts from the intact layer, with any co-reactant apart. It's that of one of the better-held molecules, so a weaker one may go sooner, and the last ones later. A method that has no value for it is given r²SCAN+rVV10's in the fates. Those and the uptakes are a freshly dosed layer's, before any co-reactant. A star marks what is bound to the surface, and ·H a molecule or ligand that has taken up a hydrogen.", "rates": {"about": "Rates are by transition-state theory, from each named method's energies on r²SCAN+rVV10's structures, with a value for each temperature. The spread is the range of the methods' logarithms. rev-vdW-DF2 and optB88-vdW are close kin, so their agreement shows little. Gases are ideal, with their translation, rigid rotation, symmetry number and spin. Calculated vibrations are r²SCAN+rVV10's harmonic ones, of the whole molecule and of the surface's light atoms that it engages. A small imaginary one counts as real, and any under 50 cm⁻¹ is raised to that. Estimated vibrations come from a rule of ours, which turns a gas's rigid motions into soft vibrations and is fitted to calculated ones, so their prefactors are only typical ones. On 919 calculated states, most of them outside that fit, it misses the free energy's thermal part by 12% on average (about 13-fold in a rate at 280 °C), and by far more with bulky ligands, so it's shifted to match a like calculated state where there is one. For a bulky precursor that is bonded or reacting on an insulator's layer, that shift instead comes from fits of ours to how tightly its structure is held, made on about 4,000 calculated states. With each face left out in turn, they miss those states' thermal part by 5% on average (about threefold in a rate at 250 °C). They're less sure in the most crowded states, and at a top that is no saddle. On a conductor's layer the same fits are used, and are less sure, since they were made on insulators. They're corrected there by half of their mean miss on the clean face, for that precursor or else for others. Every site is taken to cover 0.2 nm², to match the calculated one, to ignore its neighbours and to trap each molecule that strikes it while it's empty. Desorption follows from that by detailed balance. “At once” marks a constant over kT/h, about 10¹³ s⁻¹, where this theory fails and no spread is given. A reaction's rate is how fast an unreacted site is converted for good, if that were its only reaction. A product can fall back until its by-product leaves, or until a further step uses it up, which is assumed to take a second. Only the time that a site spends unreacted is counted, so a rate can exceed that step's. A layer's group that leaves as a molecule counts as lost only once it's in the gas. An H atom that splits off an arriving molecule on a metal is assumed not to return. The rate includes the wait for a molecule, so it can't exceed the collisions, and methods that all reach that limit may still differ on the barrier. Tunnelling, other conformers and a weakly bound molecule's free gliding are left out, so the spread isn't the whole error. These are single steps on an ideal face, and not rates of growth.", "celsius": [150, 250, 350], "pressures_Pa": {"precursor": 10, "inhibitor": 100, "co-reactant": 100}}, "surfaces": {"Ru(0001)": {"is": "bare Ru(0001)", "work_function_eV": {"r²SCAN+rVV10": 5.15}}, "SiOCH": {"is": "methylated amorphous SiO₂ (a model of SiOCH), with 2.8 Si–CH₃ and 1.4 OH per nm²", "note": "This is one patch of 1.5 nm² of one glass, whose sites differ from each other and from other patches'. It has strained small rings, and hollows about 5 Å deep. Its methyls are all on top, where a real low-k film also has them inside, and often pores.", "slab's_band_edges_from_the_vacuum_eV": {"r²SCAN+rVV10": {"highest_filled": -7.73, "lowest_empty": -1.43}, "HSE06-D3(BJ)": {"highest_filled": -8.57, "lowest_empty": -1.24}}}}, "precursor_on_the_clean_surfaces": {"Ru(0001)": {"cell": "1.01 nm², 64 atoms before the gas, 3×3 k-points and 510 eV", "doubts": ["Some of these results are doubtful; see the notes after them."], "whole_molecule": {"held_by": "3 bonds between its Ru and the face's Ru and 5 bonds between its C and the face's Ru", "shortest_distances_Å": {"its Ru to the face's Ru": 2.56, "its C to the face's Ru": 2.14}, "its_most_stretched_bond": "Ru–C, by 114%", "bader_charge_of_the_bound_molecule_e": -0.38, "binding_energy_eV": {"r²SCAN+rVV10": -3.15, "rev-vdW-DF2": -2.7, "optB88-vdW": -2.62, "spread": "0.53 eV (17%)"}, "vibrations": "calculated", "desorption": {"log10_prefactor_per_second_at_250_C": 18.1, "log10_rate_constant_per_second": {"r²SCAN+rVV10": [-20.3, -13.0, -8.0], "rev-vdW-DF2": [-15.0, -8.6, -4.3], "optB88-vdW": [-14.0, -7.9, -3.7], "spread": [6.3, 5.1, 4.3]}}}, "fastest_reaction_by_r²SCAN+rVV10_at_250_C": {"equation": "Ru(EtCp)₂ → C₁₄H₁₇Ru* + H*, by C–H scission", "doubts": ["Its top is the highest structure on the lowest way through all that DFT's search calculated, and may be no true saddle.", "Some of these results are doubtful; see the notes after them."], "sort": "scission of one of its C–H bonds", "lengths_at_its_top_Å": {"C–H, parting": 1.44}, "bader_charge_of_the_gas's_atoms_at_its_end_e": -0.59, "barrier_eV": {"r²SCAN+rVV10": 0.21, "rev-vdW-DF2": 0.18, "optB88-vdW": 0.22, "spread": "0.04 eV (19%)"}, "reaction_energy_eV": {"r²SCAN+rVV10": -3.94, "rev-vdW-DF2": -3.44, "optB88-vdW": -3.31, "spread": "0.63 eV (16%)"}, "vibrations": "calculated", "log10_prefactor_per_second_at_250_C": 13.0, "notes_on_the_results": {"doubts": ["An approximate top stands in for its transition state, so its rate is rough.", "On its path the molecule comes near its periodic image, so the values include that contact."]}}, "log10_rate_of_the_fastest_reaction_per_site_per_second": {"r²SCAN+rVV10": [4.2, 4.1, 4.1], "rev-vdW-DF2": [4.2, 4.1, 4.1], "optB88-vdW": [4.2, 4.1, 4.1], "spread": [0.0, 0.0, 0.0]}, "other_reactions": [{"equation": "Ru(EtCp)₂ → Ru(EtCp)* + EtCp*", "no_result": "DFT followed it, but its top, its product or its rate was unsound, so its values are left out. As calculated it wasn't clearly faster than those that are given, though it might be."}], "notes_on_the_results": {"doubts": ["The bound molecule comes within 2.3 Å of its periodic image, so its energy includes that contact.", "The bound molecule has a bond far longer than in the gas (Ru–C, by 114%), so it's only loosely called whole. Its binding, and the barriers that count from it, are those of a molecule that has already opened or partly come apart."]}}, "SiOCH": {"cell": "1.45 nm², 109 atoms before the gas, 1×1 k-points and 540 eV", "whole_molecule": {"held_by": "no bond or hydrogen bond, going by distances", "shortest_distances_Å": {"its C to the face's H": 2.1}, "bader_charge_of_the_bound_molecule_e": 0.03, "binding_energy_eV": {"r²SCAN+rVV10": -0.84, "rev-vdW-DF2": -0.77, "optB88-vdW": -1.1, "HSE06-D3(BJ)": -0.97, "ωB97M-V": -0.9, "spread": "0.33 eV (39%)"}, "vibrations": "calculated", "desorption": {"log10_prefactor_per_second_at_250_C": 17.3, "log10_rate_constant_per_second": {"r²SCAN+rVV10": [8.6, 10.3, 11.4], "rev-vdW-DF2": [9.3, 10.9, 11.9], "optB88-vdW": [5.5, 7.8, 9.3], "HSE06-D3(BJ)": [7.0, 9.0, 10.3], "ωB97M-V": [7.8, 9.6, 10.8], "spread": [3.8, 3.1, 2.6]}}}, "fastest_reaction_by_r²SCAN+rVV10_at_250_C": {"equation": "O–H* + Ru(EtCp)₂ → O–Ru(EtCp)* + EtCpH", "doubts": ["Some of these results are doubtful; see the notes after them."], "sort": "exchange of its EtCp with the face's O–H", "lengths_at_its_top_Å": {"O–H, parting": 1.24, "H–C, forming": 1.35, "Ru–O, forming": 2.17}, "barrier_eV": {"r²SCAN+rVV10": 2.02, "rev-vdW-DF2": 1.98, "optB88-vdW": 1.91, "HSE06-D3(BJ)": 2.21, "ωB97M-V": 2.35, "spread": "0.44 eV (22%)"}, "reaction_energy_with_the_by_product_in_the_gas_eV": {"r²SCAN+rVV10": 1.98, "rev-vdW-DF2": 1.89, "optB88-vdW": 1.57, "HSE06-D3(BJ)": 1.96, "ωB97M-V": 2.02, "spread": "0.45 eV (23%)"}, "desorption_barrier_of_the_by_product_eV": {"r²SCAN+rVV10": 1.73, "rev-vdW-DF2": 1.62, "optB88-vdW": 1.71, "HSE06-D3(BJ)": 1.57, "ωB97M-V": 1.57, "spread": "0.16 eV (9%)"}, "vibrations": "calculated", "log10_prefactor_per_second_at_250_C": 12.2, "notes_on_the_results": {"doubts": ["A stretch of its way has no located saddle, and a higher one may lie there."]}}, "log10_rate_of_the_fastest_reaction_per_site_per_second": {"r²SCAN+rVV10": [-18.6, -14.5, -11.5], "rev-vdW-DF2": [-17.8, -13.6, -10.9], "optB88-vdW": [-13.9, -10.6, -8.3], "HSE06-D3(BJ)": [-18.7, -14.3, -11.4], "ωB97M-V": [-19.5, -15.1, -12.5], "spread": [5.6, 4.5, 4.2]}}}, "inhibitor_on_the_clean_surfaces": {"Ru(0001)": {"cell": "1.01 nm², 64 atoms before the gas, 3×3 k-points and 510 eV", "whole_molecule": {"held_by": "2 bonds between its S and the face's Ru", "shortest_distances_Å": {"its S to the face's Ru": 2.3}, "bader_charge_of_the_bound_molecule_e": 0.01, "binding_energy_eV": {"r²SCAN+rVV10": -1.94, "rev-vdW-DF2": -1.69, "optB88-vdW": -1.6, "spread": "0.34 eV (18%)"}, "vibrations": "calculated", "desorption": {"log10_prefactor_per_second_at_250_C": 17.4, "log10_rate_constant_per_second": {"r²SCAN+rVV10": [-4.7, -0.4, 2.4], "rev-vdW-DF2": [-1.7, 2.0, 4.4], "optB88-vdW": [-0.7, 2.8, 5.1], "spread": [4.0, 3.2, 2.7]}}}, "fastest_reaction_by_r²SCAN+rVV10_at_250_C": {"equation": "EtSH → SEt* + H*, by S–H scission", "sort": "scission of its S–H bond", "lengths_at_its_top_Å": {"S–H, parting": 1.42}, "bader_charge_of_the_gas's_atoms_at_its_end_e": -0.52, "barrier_eV": {"r²SCAN+rVV10": 0.18, "rev-vdW-DF2": 0.19, "optB88-vdW": 0.22, "spread": "0.04 eV (22%)"}, "top_eV": {"r²SCAN+rVV10": -1.76, "rev-vdW-DF2": -1.5, "optB88-vdW": -1.38, "spread": "0.38 eV (22%)"}, "reaction_energy_eV": {"r²SCAN+rVV10": -3.37, "rev-vdW-DF2": -3.01, "optB88-vdW": -2.86, "spread": "0.51 eV (15%)"}, "vibrations": "calculated and estimated", "log10_prefactor_per_second_at_250_C": 12.5}, "log10_rate_of_the_fastest_reaction_per_site_per_second": {"r²SCAN+rVV10": [5.5, 5.5, 5.4], "rev-vdW-DF2": [5.5, 5.5, 5.4], "optB88-vdW": [5.5, 5.5, 5.4], "spread": [0.0, 0.0, 0.0]}, "other_reactions": [{"equation": "EtSH → C₂H₅S* + H*", "r²SCAN+rVV10": {"reaction_energy_eV": -3.37}}, {"equation": "EtSH → C₂H₅S* + H*, by C–H scission", "doubts": ["Some of these results are doubtful; see the notes after them."], "r²SCAN+rVV10": {"top_eV": -1.37, "reaction_energy_eV": -2.23}, "notes_on_the_results": {"doubts": ["Another proposed path, which might be lower, came to nothing in DFT.", "Its reaction energy is that of a lower form of the product, to which no way was calculated."]}}]}, "SiOCH": {"cell": "1.45 nm², 109 atoms before the gas, 1×1 k-points and 540 eV", "whole_molecule": {"held_by": "1 hydrogen bond between its S and the face's H", "shortest_distances_Å": {"its S to the face's H": 2.31}, "bader_charge_of_the_bound_molecule_e": 0.04, "binding_energy_eV": {"r²SCAN+rVV10": -0.62, "rev-vdW-DF2": -0.61, "optB88-vdW": -0.78, "HSE06-D3(BJ)": -0.71, "ωB97M-V": -0.63, "spread": "0.17 eV (27%)"}, "vibrations": "calculated", "desorption": {"log10_prefactor_per_second_at_250_C": 16.0, "log10_rate_constant_per_second": {"r²SCAN+rVV10": [9.9, 11.1, 11.9], "rev-vdW-DF2": [10.2, 11.3, 12.0], "optB88-vdW": [8.1, 9.6, 10.6], "HSE06-D3(BJ)": [8.9, 10.3, 11.2], "ωB97M-V": [9.8, 11.0, 11.8], "spread": [2.1, 1.7, 1.4]}}}, "fastest_reaction_by_r²SCAN+rVV10_at_250_C": {"equation": "OH* + EtSH → SEt* + H₂O", "sort": "condensation of its S–H with the face's O–H group", "lengths_at_its_top_Å": {"S–H, parting": 1.77, "Si–O, parting": 1.8, "H–O, forming": 1.11, "Si–S, forming": 2.4}, "barrier_eV": {"r²SCAN+rVV10": 1.64, "rev-vdW-DF2": 1.6, "optB88-vdW": 1.73, "HSE06-D3(BJ)": 1.7, "ωB97M-V": 1.79, "spread": "0.19 eV (12%)"}, "top_eV": {"r²SCAN+rVV10": 1.02, "rev-vdW-DF2": 0.99, "optB88-vdW": 0.95, "HSE06-D3(BJ)": 0.99, "ωB97M-V": 1.16, "spread": "0.21 eV (21%)"}, "reaction_energy_with_the_by_product_in_the_gas_eV": {"r²SCAN+rVV10": 0.39, "rev-vdW-DF2": 0.34, "optB88-vdW": 0.28, "HSE06-D3(BJ)": 0.25, "ωB97M-V": 0.36, "spread": "0.14 eV (36%)"}, "desorption_barrier_of_the_by_product_eV": {"r²SCAN+rVV10": 0.36, "rev-vdW-DF2": 0.3, "optB88-vdW": 0.37, "HSE06-D3(BJ)": 0.32, "ωB97M-V": 0.33, "spread": "0.07 eV (19%)"}, "vibrations": "calculated and estimated", "log10_prefactor_per_second_at_250_C": 11.5}, "log10_rate_of_the_fastest_reaction_per_site_per_second": {"r²SCAN+rVV10": [-10.6, -9.5, -7.9], "rev-vdW-DF2": [-11.7, -9.3, -7.7], "optB88-vdW": [-10.4, -8.9, -7.3], "HSE06-D3(BJ)": [-9.6, -9.3, -7.7], "ωB97M-V": [-12.1, -10.6, -9.0], "spread": [2.5, 1.7, 1.7]}, "other_reactions": [{"equation": "EtSH → SEt* + H*, by S–H scission, opening one of the face's Si–O bonds", "r²SCAN+rVV10": {"reaction_energy_eV": -0.34}, "notes_on_the_results": {"doubts": ["At 250 °C its product mostly falls back."]}}]}}, "inhibitor_layers": {"Ru(0001)": {"form": "a layer of C₂H₅S from EtSH, held by S–Ru bonds (EtSH → C₂H₅S* + ½ H₂)", "molecules_in_the_cell": 10, "molecules_per_nm2": 6.3, "height_Å": 5.3, "bonds_to_the_face": {"S–Ru": {"for_each_molecule": 2.6, "mean_Å": 2.36}}, "share_of_the_face_hidden_from_above": 0.98, "widest_opening_from_above_Å": 0.7, "widest_opening_with_one_missing_Å": 0.7, "energy_of_adding_the_first_eV": {"r²SCAN+rVV10": -2.73, "rev-vdW-DF2": -2.5, "optB88-vdW": -2.42, "spread": "0.31 eV (11%)"}, "loss_by_heat": {"equation": "C₂H₅S* → C₂H₅* + S*", "doubts": ["Some of these results are doubtful; see the notes after them."], "top_eV": {"r²SCAN+rVV10": 0.85, "rev-vdW-DF2": 0.8, "optB88-vdW": 0.84, "spread": "0.05 eV (6%)"}, "reaction_energy_eV": {"r²SCAN+rVV10": -0.01, "rev-vdW-DF2": 0.01, "optB88-vdW": 0.02, "spread": "0.03 eV"}, "vibrations": "calculated and estimated", "log10_rate_of_crossing_its_top_per_molecule_per_second": {"r²SCAN+rVV10": [3.3, 5.2, 6.4], "rev-vdW-DF2": [3.9, 5.6, 6.8], "optB88-vdW": [3.5, 5.3, 6.6], "spread": [0.6, 0.4, 0.4]}, "notes_on_the_results": {"doubts": ["By r²SCAN+rVV10 at 250 °C its product mostly falls back, so its rate of crossing is an upper limit on its decomposing by this path.", "In C₂H₅S* → C₂H₅* + S* nothing was followed to the gas. Its products lie where the path ended, which may be far above their lowest places. So the molecule may decompose nearly as fast as it crosses that top.", "The layer is crowded, in that its weakest molecule gains 1.5 eV less than a lone one in r²SCAN+rVV10. Any one molecule's loss can relieve that, so a fast loss may only thin the layer."]}}, "loss_by_H₂": {"equation": "C₂H₅S* + H₂ → EtSH + H*", "doubts": ["Some of these results are doubtful; see the notes after them."], "top_eV": {"r²SCAN+rVV10": 0.74, "rev-vdW-DF2": 0.79, "optB88-vdW": 0.79, "spread": "0.05 eV (7%)"}, "reaction_energy_with_the_by_product_in_the_gas_eV": {"r²SCAN+rVV10": 0.92, "rev-vdW-DF2": 0.86, "optB88-vdW": 0.92, "spread": "0.06 eV (7%)"}, "vibrations": "calculated", "log10_rate_per_molecule_per_second": {"r²SCAN+rVV10": [-5.0, -3.1, -1.9], "rev-vdW-DF2": [-5.4, -3.5, -2.2], "optB88-vdW": [-5.5, -3.6, -2.3], "spread": [0.5, 0.5, 0.4]}, "notes_on_the_results": {"doubts": ["The layer is crowded, in that its weakest molecule gains 1.5 eV less than a lone one in r²SCAN+rVV10. Any one molecule's loss can relieve that, so a fast loss may only thin the layer."]}}}, "SiOCH": {"no_layer": "No layer was built, since by r²SCAN+rVV10 the whole molecule leaves within a second even at 100 °C, and no reaction that was found would leave a lasting product within an hour at 1 kPa and up to 400 °C."}}, "precursor_on_a_full_layer": {"Ru(0001)": {"note": "These take the layer as given, though r²SCAN+rVV10 doesn't show it to stay at 150 or 250 or 350 °C.", "cell": "1.57 nm², with 180 atoms in the slab and its layer, 2×2 k-points and a cutoff of 510 eV", "not_searched": ["The clean face's reaction Ru(EtCp)₂ → Ru(EtCp)* + EtCp* wasn't searched here."], "whole_molecule": {"held_by": "no bond or hydrogen bond, going by distances", "shortest_distances_Å": {"its H to an inhibitor's H": 2.04}, "height_of_its_Ru_above_the_undisturbed_layer's_highest_heavy_atom_Å": 3.7, "bader_charge_of_the_bound_molecule_e": 0.0, "binding_energy_eV": {"r²SCAN+rVV10": -0.71, "rev-vdW-DF2": -0.58, "optB88-vdW": -0.87, "spread": "0.29 eV (41%)"}, "vibrations": "estimated", "desorption": {"log10_prefactor_per_second_at_250_C": 18.2, "log10_rate_constant_per_second": {"r²SCAN+rVV10": [11.1, 12.5, "at once"], "rev-vdW-DF2": [12.6, "at once", "at once"], "optB88-vdW": [9.2, 11.0, 12.1], "spread": [3.4, null, null]}}}, "fastest_reaction_by_r²SCAN+rVV10_at_250_C": {"equation": "Ru(EtCp)₂ → C₁₄H₁₇Ru* + H*, by C–H scission", "doubts": ["Its way in between the inhibitors wasn't followed all the way from the gas, and may have a higher point.", "Some of these results are doubtful; see the notes after them."], "sort": "scission of one of its C–H bonds", "lengths_at_its_top_Å": {"C–H, parting": 1.62}, "barrier_eV": {"r²SCAN+rVV10": 2.96, "rev-vdW-DF2": 3.02, "optB88-vdW": 3.02, "spread": "0.06 eV (2%)"}, "top_eV": {"r²SCAN+rVV10": 2.25, "rev-vdW-DF2": 2.43, "optB88-vdW": 2.15, "spread": "0.28 eV (12%)"}, "reaction_energy_eV": {"r²SCAN+rVV10": 1.76, "rev-vdW-DF2": 1.95, "optB88-vdW": 1.62, "spread": "0.33 eV (19%)"}, "vibrations": "estimated", "log10_prefactor_per_second_at_250_C": 12.2, "notes_on_the_results": {"doubts": ["By r²SCAN+rVV10 at 250 °C its H could return within a second, so its rate holds only if that H is carried off.", "Its saddle wasn't followed down to the reactants and the products."]}}, "log10_rate_of_the_fastest_reaction_per_site_per_second": {"r²SCAN+rVV10": [-27.5, -22.6, -19.3], "rev-vdW-DF2": [-29.7, -24.5, -20.9], "optB88-vdW": [-26.4, -21.8, -18.6], "spread": [3.3, 2.7, 2.3]}}}, "precursor_on_a_layer_with_one_molecule_missing": {"Ru(0001)": {"note": "These take the layer as given, though r²SCAN+rVV10 doesn't show it to stay at 150 or 250 or 350 °C.", "cell": "1.57 nm², with 172 atoms in the slab and its layer, 2×2 k-points and a cutoff of 510 eV", "not_searched": ["The clean face's reaction Ru(EtCp)₂ → Ru(EtCp)* + EtCp* wasn't searched here."], "whole_molecule": {"held_by": "no bond or hydrogen bond, going by distances", "shortest_distances_Å": {"its Ru to an inhibitor's H": 3.1}, "height_of_its_Ru_above_the_undisturbed_layer's_highest_heavy_atom_Å": 3.0, "bader_charge_of_the_bound_molecule_e": 0.01, "binding_energy_eV": {"r²SCAN+rVV10": -0.66, "rev-vdW-DF2": -0.53, "optB88-vdW": -0.78, "spread": "0.25 eV (38%)"}, "vibrations": "estimated", "desorption": {"log10_prefactor_per_second_at_250_C": 18.2, "log10_rate_constant_per_second": {"r²SCAN+rVV10": [11.8, 13.0, "at once"], "rev-vdW-DF2": ["at once", "at once", "at once"], "optB88-vdW": [10.3, 11.8, 12.8]}}}, "fastest_reaction_by_r²SCAN+rVV10_at_250_C": {"equation": "Ru(EtCp)₂ → C₁₄H₁₇Ru* + H*, by C–H scission", "doubts": ["Some of these results are doubtful; see the notes after them."], "sort": "scission of one of its C–H bonds", "lengths_at_its_top_Å": {"C–H, parting": 1.58}, "barrier_eV": {"r²SCAN+rVV10": 1.13, "rev-vdW-DF2": 1.29, "optB88-vdW": 1.36, "spread": "0.23 eV (20%)"}, "reaction_energy_eV": {"r²SCAN+rVV10": -0.04, "rev-vdW-DF2": 0.28, "optB88-vdW": 0.11, "spread": "0.32 eV"}, "vibrations": "estimated", "log10_prefactor_per_second_at_250_C": 12.3, "notes_on_the_results": {"doubts": ["By r²SCAN+rVV10 at 250 °C its H could return within a second, so its rate holds only if that H is carried off.", "Its saddle wasn't followed down to the reactants and the products."]}}, "log10_rate_of_the_fastest_reaction_per_site_per_second": {"r²SCAN+rVV10": [-6.4, -5.6, -5.0], "rev-vdW-DF2": [-9.7, -8.3, -7.3], "optB88-vdW": [-7.6, -6.6, -5.8], "spread": [3.3, 2.7, 2.3]}}}, "comparison": {"about": "These are calculated steps on ideal slabs, and no forecast of whether or where a film grows, even where the methods agree. A rule that we built on such steps called 22 of 50 published cases of selective deposition rightly (44%), where always saying “no selectivity” gets 25. What follows comes from the same states as the rates above. The precursor's uptake is how often an empty site gains it for at least a second. Where the bound molecule stays that long, every collision is assumed to count, less any that a calculated saddle before that state turns back. Otherwise it's the collisions times the chance of its likeliest reaction that leaves its central atom there. It has a range where a product can fall back or carry that atom off, or where the whole molecule, if it ignored its neighbours, would fill most sites but leaves within a second, as the further step that uses that state up takes a second or no time. Where r²SCAN+rVV10 has a by-product leave within that second, its calculated exit is the further step, and gives no range. By our own criterion the inhibitor stays where a lone molecule takes the layer's form within 100 s at 100 Pa, and then can't return to the gas within a second. A form that loses an H to a metal, or an acidic one to a bare metallic nitride's N or a metal's adsorbed O (whose hop to the metal is assumed), stays instead unless it's over 0.2 eV uphill in free energy, with that H adsorbed or gone as H₂ at 0.1 Pa, and always where we lack the H's energy. The layer is then taken to be complete, unless heat removes one of its molecules, or takes one over the top of a scission on a metal (other than a β hydrogen's), within a second, which may only thin it, and the precursor then has no rate. Nor has it where a form that wouldn't last crosses such a top, or loses one of two fragments other than H, sooner than it returns to the gas. Otherwise, where no form stays the surface is taken to be clean, though a few molecules may still break there, and where only another form does, whose layer wasn't calculated, the precursor has no rate. A layer is full by our own cut-off on what a further molecule gains, and a missing molecule's site is as it was before the inhibitor came. Further bonds, cross-links and reactions of a molecule's leftover ligands are left out, and only a few sorts of loss were searched. A form that has given off a by-product is assumed not to return, though on a hydroxylated oxide it might, by taking a neighbouring OH's proton.", "the_inhibitor's_fate": {"Ru(0001)": {"r²SCAN+rVV10": ["thins or decomposes", "thins or decomposes", "thins or decomposes"], "rev-vdW-DF2": ["thins or decomposes", "thins or decomposes", "thins or decomposes"], "optB88-vdW": ["thins or decomposes", "thins or decomposes", "thins or decomposes"]}, "SiOCH": {"r²SCAN+rVV10": ["reacts too slowly to stay", "reacts too slowly to stay", "reacts too slowly to stay"], "rev-vdW-DF2": ["reacts too slowly to stay", "reacts too slowly to stay", "reacts too slowly to stay"], "optB88-vdW": ["reacts too slowly to stay", "reacts too slowly to stay", "reacts too slowly to stay"], "HSE06-D3(BJ)": ["reacts too slowly to stay", "reacts too slowly to stay", "reacts too slowly to stay"], "ωB97M-V": ["reacts too slowly to stay", "reacts too slowly to stay", "reacts too slowly to stay"]}}, "log10_of_the_precursor's_uptake_on_Ru(0001)_over_that_on_SiOCH": {"without the inhibitor": {"r²SCAN+rVV10": ["18.8 to 22.8", 18.6, 15.6], "rev-vdW-DF2": ["19.1 to 22.0", 17.8, 15.0], "optB88-vdW": ["14.4 to 18.1", 14.7, 12.4], "spread": [4.7, 3.9, 3.2]}}, "at_250_C": {"the inhibitor": "By r²SCAN+rVV10, on Ru(0001) the inhibitor thins or decomposes, and on SiOCH it reacts too slowly to stay. On Ru(0001) heat breaks up a better-held molecule of the layer in very roughly 10^-5 s (C₂H₅S* → C₂H₅* + S*, +0.0 eV), though its fragments may rejoin. What that leaves can differ from the calculated gap.", "without the inhibitor": "By r²SCAN+rVV10, on Ru(0001) the precursor binds by 3.2 eV and stays, and is assumed to be taken up at every collision, which is an upper limit, as any barrier on its way in is left out. On Ru(0001) its bound state already has a bond far longer than in the gas, and so is partly reacted. On SiOCH the precursor is taken up by reacting (O–H* + Ru(EtCp)₂ → O–Ru(EtCp)* + EtCpH), at under 10^-10 s⁻¹. On SiOCH part of that reaction's way has no calculated top, so the rate may be too high. Its calculated uptake is at least tenfold faster on Ru(0001) by all 3 methods."}}, "run_times": {"about": "Measured hours of all the calculations that this pair draws on, most of which other records share. A card is a GPU.", "programs": ["dft", "dft", "PET-MAD-S 1.6.0", "simple-dftd3 1.7"], "r²SCAN+rVV10": {"core_hours": 1809.17, "card_hours": 0.91}, "rev-vdW-DF2": {"core_hours": 269.08}, "optB88-vdW": {"core_hours": 214.88}, "HSE06-D3(BJ)": {"core_hours": 0.17, "card_hours": 0.07}, "ωB97M-V": {"core_hours": 0.41, "card_hours": 0.14}, "searches, and other runs": {"core_hours": 665.04, "card_hours": 0.21}}}